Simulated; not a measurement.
{"formula": "Li2SnSe3", "space_group": "Cc", "property": "piezoelectric response", "method": {"name": "r²SCAN+rVV10, from the Berry phases and stresses of strained cells, the Born charges and the vibrations at Γ, at 0 K, with the response to a field in r²SCAN", "program": "dft", "known_error": "In our tests of r²SCAN on three crystals like wurtzite, d₃₃ was 2 to 20% from the measured one, and a soft crystal's coefficients, or those whose electrons' and atoms' parts largely cancel, can be much further off."}, "notes": ["The coefficients are the independent ones of one domain, in Voigt's notation, with x along a and y in the plane of a and b. e is for a held strain, and d for a free crystal. Both change sign in the inverted crystal.", "The values leave out spin–orbit coupling.", "The remaining notes are on the crystal's structure and ground state.", "The gap in r²SCAN+rVV10 is typically 20 to 30% too narrow, by our tests."], "structure": {"cell": {"a": 12.522, "b": 7.21, "c": 7.826, "beta": 120.98}, "sites": [["Li", "4a", 0, 0.0658, 0], ["Li", "4a", 0.1739, 0.4123, 0.5264], ["Sn", "4a", 0.3172, 0.0852, -0.0068], ["Se", "4a", 0.1235, 0.0972, 0.3746], ["Se", "4a", 0.2921, 0.4174, 0.897], ["Se", "4a", 0.4575, 0.0797, 0.3828]], "relaxed_in": "r²SCAN+rVV10", "starting_structure": "a measured one from the Crystallography Open Database"}, "values": {"largest_longitudinal_e_C_per_m2": 0.2, "largest_longitudinal_d_pC_per_N": 6.1, "largest_shear_d_pC_per_N": 11.0, "size_of_hydrostatic_d_pC_per_N": 0.8, "largest_longitudinal_g_mV_m_per_N": 94.9, "largest_thickness_coupling_k2_percent": 0.8, "largest_shear_thickness_coupling_k2_percent": 2.6, "largest_clamped_film_e31f_C_per_m2": 0.22, "largest_harvesting_figure_GPa": 0.77, "e_C_per_m2": {"e11": -0.06, "e12": 0.05, "e13": 0.04, "e15": -0.11, "e24": -0.12, "e26": 0.0, "e31": -0.11, "e32": -0.09, "e33": 0.2, "e35": -0.01}, "d_pC_per_N": {"d11": -3.0, "d12": 2.5, "d13": 0.2, "d15": -8.9, "d24": -9.5, "d26": -1.1, "d31": -3.9, "d32": -2.8, "d33": 6.0, "d35": 0.7}, "elastic_constants_GPa": {"C11": 45.0, "C12": 22.2, "C13": 21.6, "C22": 43.5, "C23": 20.3, "C33": 56.5, "C44": 12.3, "C55": 12.2, "C66": 11.1, "C15": -1.7, "C25": -0.7, "C35": -4.3, "C46": -1.1}}, "ground_state": {"method": "r²SCAN+rVV10", "program": "dft", "energy_above_hull_meV_per_atom": 0, "magnetic_order": "none"}, "notes_on_the_results": {"notes": ["The longitudinal e is largest in size along (x, y, z) = (0.01, 0.00, 1.00), at +0.20 C/m². Of that, −0.47 comes from the electrons with the atoms held, and +0.67 from the atoms' shifts.", "A plate's most nearly longitudinal thickness vibration has a coupling k² of up to 0.8%, with the plate's normal along (x, y, z) = (0.10, 0.00, 0.99). Along it, the static permittivity with the cell held is 9.1, and the stiffness against stretching is 55 GPa. A shear thickness vibration's k² is up to 2.6%, with the normal along (x, y, z) = (0.60, 0.00, 0.80). Its motion is along (x, y, z) = (0.86, 0.00, −0.51), with an e of 0.16 C/m² in size and a stiffness at zero field of 14.7 GPa. The static permittivity along that normal is 7.8.", "In a film that its substrate holds in the plane, the transverse coefficient e₃₁,f, which is the charge on its faces for a stretch in the plane, is up to 0.22 C/m² in size, with the film's normal along (x, y, z) = (0.91, 0.00, 0.41). With that normal, e₃₁,f is +0.22 C/m² for a stretch along (x, y, z) = (−0.41, 0.00, 0.91), against +0.08 for one across that. Of the +0.22, −0.34 comes from the electrons with the atoms held, and +0.56 from the atoms' shifts. The harvesting figure e₃₁,f²/ε is up to 0.77 GPa, with the normal along (x, y, z) = (0.91, 0.00, 0.41), where the film's relative permittivity is 7.2.", "In size, the largest longitudinal d is 6.1 pC/N, along (x, y, z) = (0.92, 0.00, 0.40). The largest voltage coefficient g of a plate with electrodes on its faces, which is d over the free crystal's permittivity, both along its normal, is 94.9 mV m/N, along (x, y, z) = (0.92, 0.00, 0.39). The largest shear coefficient of any cut is 11.0 pC/N in size, with the field along (x, y, z) = (0.56, 0.00, 0.83), and the shear in a plane that contains the field. The hydrostatic coefficient, which is the polarisation that an equal pressure on all sides gives, is 0.8 pC/N in size."]}, "run_times": {"this_property": ["r²SCAN+rVV10 finite-difference Γ-point phonons with their ground state (12 atoms, 48 k-points): 1.7 min on 16 vCPUs (AMD EPYC).", "r²SCAN DFPT permittivity and Born charges with their ground state (12 atoms, 48 k-points, further k-points of its own for the field's response): 75 s on 16 vCPUs (AMD EPYC).", "r²SCAN+rVV10 single point with Berry-phase polarisation, 9 runs (12 atoms, 5×5×5 k-mesh): 19 to 63 s each on 4 vCPUs, summing to 6.0 min.", "Together these used 72 vCPU-minutes."]}}